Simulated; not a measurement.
{"material": "Pm-3n Nb₃Ge(100) on Cmcm CaAg(001)", "family": "joints between two conductors", "design": {"substrate": "CaAg", "film": "Nb3Ge", "fit": 1}, "method": "One abrupt interface between two stoichiometric slabs in vacuum, at 0 K, with the film strained to the substrate. Indices are on the axes of each space group's standard setting. Each crystal was relaxed beforehand in r²SCAN+rVV10 in VASP. The learned potential PET-MAD ranked its faces and endings, and with D3 chose the arrangement, and but for magnetic metals and some other magnets set the film's thinning and inner displacements and each slab's far face, which DFT holds as they are. r²SCAN+rVV10 in our DFT code (PAW, 480 eV, dipole correction) relaxed up to 6 Å on each side of the interface, and the same atoms of each slab alone, for up to three pairs of endings. The values are those of the pair with the highest work of separation less the cost of its two cuts, which is the potential's less what the bare slabs gain in DFT.", "check_against_measurements": {"summary": "The works were compared with published values for 30 pairs. The 6 pairs of solid elements, whose values rest on estimated surface energies, were 0.27 J/m² off (root mean square), but the 24 of a metal on a carbide, nitride or boride, mostly measured as liquid drops and then raised by 28% (the median by which the solid metals' calculated surface energies exceed their liquids' measured surface tensions), were 1.3 J/m² too high on average, and their differences hardly beat predicting none (1.15 against 1.26 J/m²). The work functions of 41 faces, nearly all of elements, were 0.31 eV off, and 0.11 eV too low on average. Works between other compounds, and the distance, are unchecked. About a fifth of the library was added after this comparison: most of its magnets, ordered alloys and semimetals, every crystal of over 24 atoms, and those with Pr, Nd or a noble gas.", "properties": {"work of separation": {"bar": "missed, with an error in a change of 1.18 J/m², against a bar of 0.45 and 1.44 for predicting no change", "least_change_taken_as_resolved": "1.45 J/m²"}, "contact potential": {"bar": "missed, with an error in a change of 0.41 eV, against a bar of 0.30 and 0.82 for predicting no change", "least_change_taken_as_resolved": "0.45 eV"}}}, "warnings": ["Nothing tests how far the two crystals would react in time, or whether this interface could be grown. Other faces, endings or oxygen contents can give very different values."], "substrate": {"formula": "CaAg", "space_group": "Cmcm", "lattice_lengths_A": [3.979, 11.276, 4.695], "face": "(001)", "cells_in_the_ending": 1, "outer_planes_before_relaxing": "CaAg, CaAg at 2.3 Å", "on_the_relaxed_bare_face": "each element's outermost atom lies at a depth of 0.0 Å for Ca and 0.1 Å for Ag", "bare_work_function_eV": 3.2}, "film": {"formula": "Nb3Ge", "space_group": "Pm-3n", "lattice_lengths_A": [5.134, 5.134, 5.134], "face": "(100)", "cells_in_the_ending": 1, "outer_planes_before_relaxing": "Nb₂Ge, Nb at 1.3 Å, Nb₂Ge at 2.6 Å", "on_the_relaxed_bare_face": "each element's outermost atom lies at a depth of 0.0 Å for Ge and 0.1 Å for Nb", "note": "The lattice lengths are the unstrained crystal's, and the bare levels the strained film's.", "bare_work_function_eV": 4.05}, "fit": "5 cells of Nb₃Ge(100) on 6 of CaAg(001), with [02-1] along [010], in 134.6 Å² and 160 atoms; the film is strained by +4.0% and −1.8% in the plane and −0.6% along its normal", "values": {"work_of_separation_J_per_m2": 2.14, "shortest_distance_across_A": 2.64, "contact_potential_eV": 0.85}, "standard_errors": {"work_of_separation_J_per_m2": 0.04, "contact_potential_eV": 0.17, "shortest_distance_across_A": 0.06}, "definitions": {"work_of_separation_J_per_m2": "The energy to part the interface into two relaxed slabs, with the film still strained.", "shortest_distance_across_A": "The shortest distance between an atom of the substrate and one of the film.", "contact_potential_eV": "The film's work function less the substrate's, on the bare faces that join.", "standard_errors": "Rough allowances for tied endings, a field in a slab, charge in r²SCAN's bands or a semimetal's gap on the k-mesh. They aren't statistical, and leave out the method's own error."}, "search": ["the learned potential PET-MAD, with D3's dispersion, relaxed 32 placings of 2 pairs of endings, and has a work of separation of 2.12 J/m² for this one", "CaAg ends, before relaxing and in one cell of its face, in CaAg, CaAg at 2.3 Å", "Nb₃Ge ends, before relaxing and in one cell of its face, in Nb₂Ge, Nb at 1.3 Å, Nb₂Ge at 2.6 Å"], "other_endings": ["in the same DFT with Nb₃Ge ending in Nb, Nb₂Ge at 1.3 Å, Nb at 2.6 Å, which ranks 0.01 J/m² behind: contact potential +0.50 eV and work of separation 2.21 J/m², with a bare work function of 3.70 eV for Nb₃Ge and Ge–Ag nearest across (its joined cell's furthest atom, of Ag, moved 1.93 Å; less sure, for a rearranged joined cell)", "another pair of endings ties with the first, in this ranking or in the potential's alone, so its values could have come first"], "bonding": "shortest distance across 2.64 Å (Ge–Ag, the film's atom first); contacts within 1.17 times their covalent radii and 0.7 Å of both atoms' shortest: Ge–Ag 1.5 per nm² at 2.64–2.89 Å, Nb–Ag 8.9 per nm² at 2.76–3.39 Å, Ge–Ca 4.5 per nm² at 3.02–3.41 Å, Nb–Ca 8.2 per nm² at 3.04–3.56 Å", "structure": {"cell_A": [[0.0, 11.276, 0.0], [-11.938, 0.0, 0.0], [0.0, 0.0, 36.0]], "symbols": "Ca Ag Ca Ag Ca Ag Ca Ag Ca Ag Ca Ag Ca Ag Ca Ag Ca Ag Ca Ag Ca Ag Ca Ag Ca Ag Ca Ag Ca Ag Ca Ag Ca Ag Ca Ag Ca Ag Ca Ag Ca Ag Ca Ag Ca Ag Ca Ag Ca Ag Ca Ag Ca Ag Ca Ag Ca Ag Ca Ag Nb Nb Nb Ge Nb Nb Nb Ge Nb Nb Nb Ge Nb Nb Nb Ge Nb Nb Nb Ge Nb Nb Nb Ge Nb Nb Nb Ge Nb Nb Nb Ge Nb Nb Nb Ge Nb Nb Nb Ge Nb Nb Nb Ge Nb Nb Nb Ge Nb Nb Nb Ge Nb Nb Nb Ge Nb Nb Nb Ge Nb Nb Nb Ge Nb Nb Nb Ge Nb Nb Nb Ge Nb Nb Nb Ge Nb Nb Nb Ge Nb Nb Nb Ge Nb Nb Nb Ge Nb Nb Nb Ge Nb Nb Nb Ge Nb Nb Nb Ge", "substrate_atoms": 60, "positions_from_the_learned_potential_A": [[-7.96, 9.74, 6.52], [-7.96, 6.56, 6.55], [-5.97, 7.25, 8.78], [-5.97, 10.42, 8.77], [-7.96, 9.68, 11.09], [-7.96, 6.46, 11.09], [-5.97, 7.27, 13.34], [-5.97, 10.54, 13.46], [-7.94, 10.07, 15.68], [-7.87, 6.89, 15.76], [-5.97, 4.1, 6.52], [-5.97, 0.93, 6.55], [-3.98, 1.61, 8.78], [-3.98, 4.78, 8.77], [-5.97, 4.04, 11.09], [-5.97, 0.82, 11.09], [-3.98, 1.52, 13.41], [-3.81, 4.79, 13.49], [-6.05, 4.27, 15.42], [-5.97, 1.09, 16.01], [-3.98, 9.74, 6.52], [-3.98, 6.56, 6.55], [-1.99, 7.25, 8.78], [-1.99, 10.42, 8.77], [-3.98, 9.68, 11.09], [-3.98, 6.46, 11.09], [-2.0, 7.23, 13.25], [-1.87, 10.36, 13.35], [-3.9, 9.43, 15.47], [-3.73, 6.22, 16.04], [-1.99, 4.1, 6.52], [-1.99, 0.93, 6.55], [-11.94, 1.61, 8.78], [-0.0, 4.78, 8.77], [-1.99, 4.04, 11.09], [-1.99, 0.82, 11.09], [-11.92, 1.65, 13.24], [-0.03, 4.73, 13.41], [-2.06, 3.33, 15.96], [-1.46, 0.44, 15.66], [-0.0, 9.74, 6.52], [-11.94, 6.56, 6.55], [-9.95, 7.25, 8.78], [-9.95, 10.42, 8.77], [-0.0, 9.68, 11.09], [-0.0, 6.46, 11.09], [-10.01, 7.25, 13.48], [-10.05, 10.44, 13.43], [-11.78, 9.21, 16.07], [-0.7, 6.12, 15.68], [-9.95, 4.1, 6.52], [-9.95, 0.93, 6.55], [-7.96, 1.61, 8.78], [-7.96, 4.78, 8.77], [-9.95, 4.04, 11.09], [-9.95, 0.82, 11.09], [-8.01, 1.69, 13.52], [-8.1, 4.93, 13.43], [-9.9, 4.35, 15.95], [-10.34, 0.87, 15.65], [-9.38, 4.7, 29.48], [-9.36, 1.93, 28.21], [-7.02, 2.97, 28.22], [-11.77, 3.58, 28.28], [-9.38, 4.7, 27.11], [-11.16, 2.44, 25.76], [-9.99, 0.2, 25.76], [-8.19, 2.44, 25.66], [-9.38, 4.7, 24.47], [-9.39, 1.9, 23.19], [-6.98, 2.99, 23.19], [-11.77, 3.57, 23.19], [-9.37, 4.69, 21.9], [-11.14, 2.44, 20.67], [-9.99, 0.19, 20.65], [-8.19, 2.43, 20.69], [-9.37, 4.66, 19.24], [-9.33, 1.84, 18.16], [-7.0, 2.91, 18.19], [-11.78, 3.61, 18.26], [-4.61, 6.96, 29.48], [-4.58, 4.18, 28.21], [-2.24, 5.23, 28.22], [-6.99, 5.83, 28.28], [-4.6, 6.96, 27.11], [-6.39, 4.69, 25.76], [-5.21, 2.46, 25.76], [-3.41, 4.7, 25.66], [-4.6, 6.96, 24.47], [-4.61, 4.16, 23.19], [-2.2, 5.24, 23.19], [-6.99, 5.83, 23.19], [-4.6, 6.95, 21.89], [-6.37, 4.69, 20.66], [-5.24, 2.45, 20.66], [-3.4, 4.7, 20.72], [-4.6, 6.96, 19.18], [-4.56, 4.13, 18.28], [-2.18, 5.36, 18.3], [-6.97, 5.7, 18.16], [-6.99, 0.19, 29.48], [-6.97, 8.69, 28.21], [-4.63, 9.74, 28.22], [-9.38, 10.34, 28.28], [-6.99, 0.19, 27.11], [-8.77, 9.2, 25.76], [-7.6, 6.97, 25.76], [-5.8, 9.21, 25.66], [-6.99, 0.19, 24.47], [-7.0, 8.67, 23.19], [-4.59, 9.75, 23.19], [-9.38, 10.34, 23.19], [-7.0, 0.19, 21.9], [-8.76, 9.21, 20.68], [-7.59, 6.94, 20.61], [-5.82, 9.19, 20.73], [-7.02, 0.15, 19.2], [-6.94, 8.52, 18.23], [-4.68, 9.84, 18.34], [-9.44, 10.29, 18.24], [-2.22, 2.45, 29.48], [-2.19, 10.95, 28.21], [-11.79, 0.72, 28.22], [-4.61, 1.32, 28.28], [-2.22, 2.45, 27.11], [-4.0, 0.18, 25.76], [-2.83, 9.22, 25.76], [-1.02, 0.19, 25.66], [-2.22, 2.45, 24.47], [-2.23, 10.92, 23.19], [-11.76, 0.73, 23.19], [-4.6, 1.32, 23.19], [-2.21, 2.44, 21.91], [-4.01, 0.17, 20.67], [-2.84, 9.22, 20.68], [-1.02, 0.2, 20.69], [-2.19, 2.48, 19.25], [-2.23, 10.94, 18.22], [-11.81, 0.8, 18.17], [-4.53, 1.36, 18.22], [-11.77, 9.21, 29.48], [-11.74, 6.44, 28.21], [-9.41, 7.48, 28.22], [-2.22, 8.09, 28.28], [-11.77, 9.21, 27.11], [-1.61, 6.95, 25.76], [-0.44, 4.71, 25.76], [-10.57, 6.96, 25.66], [-11.77, 9.21, 24.47], [-11.78, 6.41, 23.19], [-9.37, 7.5, 23.19], [-2.21, 8.08, 23.19], [-11.77, 9.22, 21.91], [-1.6, 6.97, 20.64], [-0.43, 4.72, 20.7], [-10.55, 6.96, 20.71], [-11.79, 9.24, 19.27], [-11.7, 6.44, 18.25], [-9.39, 7.49, 18.17], [-2.25, 8.18, 18.16]], "relaxed_positions_A": [[-7.96, 9.74, 6.52], [-7.96, 6.56, 6.55], [-5.97, 7.25, 8.78], [-5.97, 10.42, 8.77], [-7.96, 9.68, 11.09], [-7.96, 6.46, 11.09], [-5.97, 7.3, 13.38], [-5.99, 10.58, 13.47], [-7.94, 10.17, 15.73], [-7.91, 6.93, 15.8], [-5.97, 4.1, 6.52], [-5.97, 0.93, 6.55], [-3.98, 1.61, 8.78], [-3.98, 4.78, 8.77], [-5.97, 4.04, 11.09], [-5.97, 0.82, 11.09], [-3.96, 1.53, 13.44], [-3.79, 4.79, 13.5], [-6.05, 4.33, 15.43], [-5.88, 1.1, 16.04], [-3.98, 9.74, 6.52], [-3.98, 6.56, 6.55], [-1.99, 7.25, 8.78], [-1.99, 10.42, 8.77], [-3.98, 9.68, 11.09], [-3.98, 6.46, 11.09], [-1.99, 7.23, 13.27], [-1.85, 10.37, 13.35], [-3.88, 9.47, 15.46], [-3.71, 6.22, 16.01], [-1.99, 4.1, 6.52], [-1.99, 0.93, 6.55], [-11.94, 1.61, 8.78], [-0.0, 4.78, 8.77], [-1.99, 4.04, 11.09], [-1.99, 0.82, 11.09], [-11.93, 1.68, 13.27], [-0.02, 4.78, 13.41], [-2.05, 3.28, 15.99], [-1.44, 0.42, 15.67], [-0.0, 9.74, 6.52], [-11.94, 6.56, 6.55], [-9.95, 7.25, 8.78], [-9.95, 10.42, 8.77], [0.0, 9.68, 11.09], [0.0, 6.46, 11.09], [-10.01, 7.29, 13.5], [-10.06, 10.49, 13.45], [-11.75, 9.21, 16.1], [-0.75, 6.07, 15.73], [-9.95, 4.1, 6.52], [-9.95, 0.93, 6.55], [-7.96, 1.61, 8.78], [-7.96, 4.78, 8.77], [-9.95, 4.04, 11.09], [-9.95, 0.82, 11.09], [-8.02, 1.73, 13.56], [-8.12, 4.98, 13.45], [-9.93, 4.4, 15.98], [-10.39, 0.9, 15.7], [-9.38, 4.7, 29.54], [-9.36, 1.93, 28.28], [-7.02, 2.97, 28.28], [-11.77, 3.58, 28.35], [-9.38, 4.7, 27.17], [-11.16, 2.44, 25.83], [-9.99, 0.2, 25.83], [-8.19, 2.44, 25.73], [-9.38, 4.7, 24.54], [-9.39, 1.9, 23.26], [-6.98, 2.98, 23.26], [-11.77, 3.57, 23.26], [-9.38, 4.7, 21.97], [-11.14, 2.46, 20.74], [-10.0, 0.2, 20.74], [-8.2, 2.44, 20.74], [-9.38, 4.67, 19.27], [-9.38, 1.86, 18.22], [-7.01, 2.91, 18.24], [-11.79, 3.61, 18.35], [-4.61, 6.96, 29.54], [-4.58, 4.18, 28.28], [-2.24, 5.23, 28.28], [-7.0, 5.83, 28.35], [-4.61, 6.96, 27.17], [-6.39, 4.69, 25.83], [-5.22, 2.46, 25.83], [-3.41, 4.7, 25.73], [-4.61, 6.96, 24.54], [-4.62, 4.16, 23.26], [-2.21, 5.24, 23.26], [-6.99, 5.83, 23.26], [-4.61, 6.95, 21.96], [-6.36, 4.68, 20.73], [-5.26, 2.43, 20.73], [-3.4, 4.7, 20.78], [-4.61, 6.97, 19.19], [-4.55, 4.17, 18.31], [-2.2, 5.34, 18.33], [-6.97, 5.71, 18.24], [-7.0, 0.19, 29.54], [-6.97, 8.69, 28.28], [-4.63, 9.74, 28.28], [-9.38, 10.34, 28.35], [-6.99, 0.19, 27.17], [-8.78, 9.2, 25.83], [-7.6, 6.97, 25.83], [-5.8, 9.21, 25.73], [-6.99, 0.19, 24.54], [-7.0, 8.67, 23.26], [-4.59, 9.75, 23.26], [-9.38, 10.34, 23.26], [-7.01, 0.19, 21.97], [-8.76, 9.2, 20.76], [-7.61, 6.93, 20.69], [-5.83, 9.2, 20.79], [-7.05, 0.16, 19.22], [-6.96, 8.55, 18.27], [-4.71, 9.81, 18.37], [-9.44, 10.29, 18.34], [-2.22, 2.45, 29.54], [-2.19, 10.95, 28.28], [-11.8, 0.72, 28.28], [-4.61, 1.32, 28.35], [-2.22, 2.45, 27.17], [-4.0, 0.18, 25.83], [-2.83, 9.22, 25.83], [-1.02, 0.19, 25.73], [-2.22, 2.45, 24.54], [-2.23, 10.92, 23.26], [-11.76, 0.73, 23.26], [-4.6, 1.32, 23.26], [-2.21, 2.45, 21.98], [-3.99, 0.18, 20.73], [-2.86, 9.22, 20.76], [-1.02, 0.2, 20.75], [-2.19, 2.49, 19.29], [-2.22, 10.98, 18.27], [-11.81, 0.8, 18.22], [-4.53, 1.37, 18.29], [-11.77, 9.21, 29.54], [-11.74, 6.44, 28.28], [-9.41, 7.48, 28.28], [-2.22, 8.09, 28.35], [-11.77, 9.21, 27.17], [-1.61, 6.95, 25.83], [-0.44, 4.71, 25.83], [-10.58, 6.95, 25.73], [-11.77, 9.21, 24.54], [-11.78, 6.41, 23.26], [-9.37, 7.5, 23.26], [-2.22, 8.08, 23.26], [-11.77, 9.22, 21.98], [-1.59, 6.98, 20.71], [-0.44, 4.73, 20.77], [-10.56, 6.96, 20.76], [-11.79, 9.23, 19.32], [-11.72, 6.45, 18.29], [-9.37, 7.49, 18.24], [-2.26, 8.2, 18.25]], "largest_force_eV_per_A": 0.034}, "run_times": ["structure search with the learned potential PET-MAD and D3 (160 atoms): 272 s on 16 vCPUs (AMD EPYC).", "r²SCAN+rVV10 relaxation of a slab in our DFT code, 4 runs (100 to 160 atoms): 130 to 1,267 s each on 16 vCPUs (AMD EPYC, Intel Xeon).", "r²SCAN+rVV10 single point of a slab in our DFT code, 2 runs (160 atoms): 262 to 288 s each on 60 vCPUs (AMD EPYC).", "r²SCAN+rVV10 relaxation of a slab in our DFT code (60 atoms): 163 s on 16 vCPUs (AMD EPYC).", "r²SCAN+rVV10 single point of a slab in our DFT code (60 atoms): 272 s on 16 vCPUs (AMD EPYC).", "r²SCAN+rVV10 single point of a slab in our DFT code, 2 runs (100 atoms): 187 to 345 s each on 16 vCPUs (Intel Xeon)."]}